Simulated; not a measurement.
{"formula": "Ni4GaAl3", "space_group": "R3", "property": "relaxed structure and formation energy", "method": {"name": "r²SCAN", "program": "dft", "known_error": "On alloys and other crystals with few anions or none in our tests, it missed measured formation enthalpies by 0.05 eV per atom and volumes by 1.5% on average. Its competing phases and elements may have used any of our builds. Put on one zero, their energies agreed within 0.13 meV per atom in nine of ten, but about one magnetic run in fifty ended in another state."}, "notes": ["A learned potential took the relaxation's first steps, and DFT finished it. No distortion of lower symmetry was looked for, except any that an order of spins or orbitals brings, so the crystal may be unstable against one.", "The hull is built from a list of measured and predicted phases of these elements, in the same method. Most of those were relaxed by a learned potential and then loosely by DFT, which in a few left the potential's cell as it was.", "In our tests the cohesive energies of 22 transition metals missed by 0.4 eV per atom on average, and a compound carries its elements' errors in proportion.", "The states at the Fermi level are averaged over about 0.1 eV.", "A label such as Ni1 counts that element's sites, in the structure's order.", "The formation energy is relative to ferromagnetic fcc Ni, α-Ga and fcc Al."], "structure": {"cell": {"a": 6.488, "c": 7.921}, "sites": [["Ni", "3a", 0, 0, 0], ["Ni", "9b", 0.0263, 0.7636, 0.4723], ["Ga", "3a", 0, 0, 0.6983], ["Al", "9b", 0.1049, 0.3972, 0.9053]], "relaxed_in": "r²SCAN", "before_relaxation": {"source": "a calculated one from the Open Quantum Materials Database", "space_group": "R3", "cell": {"a": 6.553, "c": 8.011}, "sites": [["Ni", "3a", 0, 0, 0], ["Ni", "9b", 0.0261, 0.7633, 0.4704], ["Ga", "3a", 0, 0, 0.6968], ["Al", "9b", 0.1051, 0.397, 0.9044]]}}, "values": {"formation_energy_eV_per_atom": -0.581, "energy_above_hull_meV_per_atom": 27, "cohesive_energy_eV_per_atom": 4.61, "band_gap_eV": 0.0, "states_at_fermi_level_per_eV_per_atom": 0.29, "unenhanced_sommerfeld_coefficient_mJ_per_K2_per_mol_of_atoms": 0.69, "density_g_per_cm3": 6.65, "volume_Å3_per_atom": 12.03, "magnetic_order": "none", "dimensions_of_bonding": 3, "is_polar": true, "nearest_neighbours_Å": {"Ni–Al": 2.39, "Ni–Ga": 2.39}, "neighbours": {"Ni1": "1 Ga at 2.39 Å, 6 Al (3 at 2.43 and 3 at 2.50 Å) and 6 Ni (3 at 2.82 and 3 at 2.83 Å)", "Ni2": "5 Al at 2.39 to 2.52 Å, 2 Ga at 2.42 and 2.52 Å and 6 Ni (2 at 2.81, 3 at 2.82 and 1 at 2.83 Å)", "Ga": "7 Ni (1 at 2.39, 3 at 2.42 and 3 at 2.52 Å) and 6 Al at 2.84 Å", "Al": "7 Ni at 2.39 to 2.52 Å, 4 Al at 2.83 Å and 2 Ga at 2.84 Å"}, "lowest_mixture_of_other_formulas": [{"formula": "NiAl", "space_group": "Pm-3m", "share_of_atoms": 0.75, "formation_energy_eV_per_atom": -0.676, "structure_is_from": "the Materials Project"}, {"formula": "NiGa", "space_group": "P6/mmm", "share_of_atoms": 0.25, "formation_energy_eV_per_atom": -0.402, "structure_is_by_analogy": true}], "energy_above_that_mixture_meV_per_atom": 27}, "notes_on_the_results": {"notes": ["Another structure of this formula, one from Alexandria in space group P4/mmm, lies 19 meV per atom below the crystal. That structure has a formation energy of −0.600 eV per atom and 11.8 Å³ per atom, and is listed with 8 atoms in its primitive cell. On its own mesh of k-points, that structure's gap is zero in r²SCAN.", "The NiGa in the mixture lies 41 meV per atom below a measured form, which is in space group Pm-3m (COD 1523760).", "No lower state came from starting with parallel spins.", "Its electrons could fill whole bands, but these overlap the next by at least 0.81 eV."]}, "run_times": {"relaxation_and_ground_state": ["The learned potential PET-OMat, first guess at the structure, which DFT may not use (8 atoms): 8 s on 4 vCPUs (AMD EPYC).", "r²SCAN single point, 5 runs (8 atoms): from 9 s (108 k-points, spin-polarised) to 21 s (1,024 k-points) on 4 vCPUs (AMD EPYC), summing to 76 s.", "r²SCAN relaxation (8 atoms, 432 k-points, 5 steps): 9 s on 16 vCPUs (Intel Xeon).", "r²SCAN single point with band energies (8 atoms, 432 k-points, bands at 342 k-points): 11 s on 16 vCPUs (AMD EPYC).", "Together these used 11 vCPU-minutes."]}}